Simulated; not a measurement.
{"subject": "A step of wet etching: the Si–C bond of SiF₃–CH₃, attacked in water by HF₂⁻, with 2 further water molecules", "context": "The cluster is a free molecule that stands for one site of a low-k organosilicate, with no lattice to hold it. The etchant is met in buffered and dilute HF. Clusters and etchants are crossed systematically, so this needn't be a workable etch, and one step's rate isn't a film's etch rate.", "cluster_smiles": "F[Si:1](F)(F)[CH3:2]", "etchant_smiles": "[F-:3].F", "numbered_atoms": "1 is the centre, 2 leaves it, and 3 or an atom like it attacks. Protons on N, O, S and halogens are free to move, so the names are of the starting forms.", "total_charge": -1, "method": {"search": "A learned potential (OrbMol-v2), with a correction for the solvent that we fitted to DFT, searched at random for the complexes, intermediates and saddles, with protons passing directly or by way of the other molecules. It kept only paths on which the named etchant breaks the named bond, though a water may bind the centre too, and which leave the cluster's other bonds whole. So an attack by another of the molecules, on another bond or on a capping group may be faster. Most of that search ran on a quicker network that we taught to copy the potential, which then refined the lowest. All structures are closed shells, so no path by way of radicals, or of the solid's own electrons and holes, was searched.", "structures_and_vibrations": "B3LYP-D4 in PySCF, in a C-PCM continuum of water with SMD's radii (but at least 2 Å for metals), then converged the lowest candidates, followed each saddle downhill to both its ends by relaxations in short steps, and gave the vibrations, by differences of its forces. Its basis is def2-SVP on H to F, and def2-TZVP on heavier atoms without the main groups' f functions, with diffuse functions on N, chalcogens and halogens. Every structure, vibration and energy here is from DFT or beyond. ", "energies": "Final energies are single points by PySCF, in the def2-TZVPD basis with density fitting, in SMD's continuum of water at 25 °C, with SMD18's radii for Br and I and at least 2 Å for each metal. Elements past Kr have def2's scalar-relativistic core potentials, and there is no other relativity, no spin–orbit coupling and no counterpoise correction. The second continuum is C-PCM, with 1.2 times the van der Waals radii (1.32 Å for H, and at least 2.4 Å for metals) and no surface tensions. The values in a vacuum are on the same structures. There most ions with two or more negative charges don't bind their last electrons, which only the basis holds in. CCSD(T) is a composite estimate of its basis limit in a vacuum, with ωB97M-V's solvation energy added: Hartree–Fock in quadruple zeta, MP2's correlation extrapolated from triple and quadruple zeta (both by PySCF), and Psi4's DLPNO-CCSD(T) less its local MP2 in triple zeta, with its normal cut-offs, but for a tight one on pairs and looser ones on triples. The bases are jun-cc-pV(n+d)Z for H, B to F and Al to Cl, cc-pwCVnZ for the d block, and aug-cc-pwCVnZ less its highest diffuse shell for the heavier p block, with core potentials from Cu on. The d block's outer cores and the heavier p block's d shells are correlated, and other cores are frozen. On 14 small reactions of ours, the local approximation was 0.014 eV (0.6% of their mean size) from canonical CCSD(T) on average, and at most 0.04 eV (3%), and bound every complex a little too weakly.", "charges_and_bond_orders": "Charges, Wiberg's bond orders (both in intrinsic atomic orbitals) and frontier levels are ωB97M-V's in SMD. Atoms are numbered by their lines in that point's own structure, and angles are in degrees.", "free_energies": "A free energy adds to each method's energy the zero-point and thermal terms of a rigid rotor and harmonic oscillator, with Grimme's free-rotor entropy for soft modes, at 1 mol/L. Each state is the lowest arrangement that was found for it, with no symmetry number or entropy of conformers, so values are for one bond. Changes of conformer and of hydrogen bonds, the moves of protons away from an intermediate's centre or within the reactants' and products' complexes, and a metal's uptake of water are all taken to be fast.", "barriers_and_rates": "The barrier is the largest rise in free energy along the path, from the separate reactants, their complex, or any intermediate that is reached before that rise's top. B3LYP-D4, with estimated thermal terms, judges which minima off the path are so reached. But where such a minimum seemed deep enough to raise the barrier, and its way in lay within about 30 kJ/mol of that top, ωB97M-V at 25 °C settles it for all methods. Every method's barrier is along the path that is lowest by ωB97M-V, which needn't be its own lowest. Rates are Eyring's, with no tunnelling or recrossing. The continuum is that of pure water at 25 °C at every temperature, which is a rough stand-in for a hot or concentrated bath, and its own entropy is counted in the energy. Bringing molecules together costs a gas's entropy here, so a barrier from the separate reactants probably grows too fast with temperature, by roughly 15 kJ/mol in 100 K, and these rates give no reliable activation energy."}, "known_errors": "These calculations missed their check against measurements, in every method. On 31 measured rates of molecules in water, ωB97M-V's barriers are 13 kJ/mol (17%) off on average, which is over a hundredfold in rate. It orders 49 of 53 clearly different pairs of molecules' rates rightly, but its differences are about as far off as the measured ones are large. Against 19 etch rates of Si, Ge and their compounds, each taken as one site's barrier, it's 27 kJ/mol (30%) off, and orders only 16 of 21 clear pairs rightly, so it doesn't predict selectivities. Its 22 activation energies are 30 kJ/mol (51%) too low on average. No molecule tested an oxidation, fluoride's attack on Si, or any bond of Si or Ge but Si–O, and nothing tested HfO₂, ZrO₂, a low-k film or any III–V compound but AlN. In our own tests, three new searches in place of the one, with an earlier and less thorough way of following them up, moved 102 barriers by 4 kJ/mol (6%) on average, 13 of them by over 10, and by at most 26. Converging and vibrating the structures again in a triple-zeta basis on every atom moved 21 smaller cases' barriers by 1.2 kJ/mol (1.4%) on average, and by at most 4. The forces leave out the grid's response. Adding it, on a finer grid, moved 34 structures' free energies by 0.3 kJ/mol on average (0.4% of a typical barrier), and by at most 3.", "separate_reactants": {"about": "The zero of every level is the cluster alone at 1 mol/L, and the etchant together with its waters at 1 mol/L, each in the continuum. The etchant's waters are arranged as in a further search, for forms with fewer hydrogen bonds, whose softer vibrations lower the free energy. ", "cluster": {"centre": "Si2", "centre's_charge": 2.04, "centre's_neighbours": [{"atoms": "Si2–C1", "group": "CH₃, which leaves", "length_ang": 1.815, "bond_order": 0.85, "charge": -0.97}, {"atoms": "Si2–F3", "group": "F", "length_ang": 1.599, "bond_order": 0.65, "charge": -0.57, "hydrogen_bonds_accepted": 0, "angle_from_the_leaving_atom": 113}, {"atoms": "Si2–F4", "group": "F", "length_ang": 1.599, "bond_order": 0.65, "charge": -0.57, "hydrogen_bonds_accepted": 0, "angle_from_the_leaving_atom": 113}, {"atoms": "Si2–F5", "group": "F", "length_ang": 1.599, "bond_order": 0.65, "charge": -0.57, "hydrogen_bonds_accepted": 0, "angle_from_the_leaving_atom": 113}], "highest_filled_eV": -12.514, "lowest_empty_eV": 0.85}, "etchant_with_its_waters": {"molecules": "HF₂⁻ + 2 H₂O", "highest_filled_eV": -11.267, "imaginary_modes_counted_as_real_per_cm": ["16i", "4i"]}}, "mechanism": "associative: the centre takes a new group, and the bond breaks afterwards", "lowest_path_found": [{"point": "the reactants' complex", "molecules": "SiCH₃F₃ + HF₂⁻ + 2 H₂O", "free_energy_at_25_C_kJ_per_mol": {"ωB97M-V": 36.0, "PBE0-D3(BJ)": 38.8, "r²SCAN-D4": 30.8, "LC-ωPBE-D3(BJ)": 41.2, "CCSD(T)": 40.0, "ωB97M-V in C-PCM": 38.8}, "energy_without_thermal_terms_by_ωB97M-V_kJ_per_mol": -21.1, "centre": "Si2", "centre's_charge": 2.02, "centre's_neighbours": [{"atoms": "Si2–C5", "group": "CH₃, which leaves", "length_ang": 1.816, "bond_order": 0.85, "charge": -0.96}, {"atoms": "Si2–F1", "group": "F", "length_ang": 1.598, "bond_order": 0.65, "charge": -0.57, "hydrogen_bonds_accepted": 0, "angle_from_the_leaving_atom": 115}, {"atoms": "Si2–F3", "group": "F", "length_ang": 1.598, "bond_order": 0.65, "charge": -0.57, "hydrogen_bonds_accepted": 0, "angle_from_the_leaving_atom": 115}, {"atoms": "Si2–F4", "group": "F", "length_ang": 1.607, "bond_order": 0.64, "charge": -0.58, "hydrogen_bonds_accepted": 0, "angle_from_the_leaving_atom": 111}]}, {"point": "saddle 1", "what": "Between the two ends of its descents, Si2–F6 forms and H13 moves from F6 to F7.", "unstable_mode_per_cm": "68i", "that_mode_mostly_changes": ["Si2–F6"], "free_energy_at_25_C_kJ_per_mol": {"ωB97M-V": 40.2, "PBE0-D3(BJ)": 44.4, "r²SCAN-D4": 35.4, "LC-ωPBE-D3(BJ)": 47.0, "CCSD(T)": 45.3, "ωB97M-V in C-PCM": 42.4}, "energy_without_thermal_terms_by_ωB97M-V_kJ_per_mol": -20.1, "centre": "Si2", "centre's_charge": 2.01, "centre's_neighbours": [{"atoms": "Si2–C5", "group": "CH₃, which leaves", "length_ang": 1.822, "bond_order": 0.84, "charge": -0.95}, {"atoms": "Si2–F1", "group": "F", "length_ang": 1.599, "bond_order": 0.65, "charge": -0.57, "hydrogen_bonds_accepted": 0, "angle_from_the_leaving_atom": 117}, {"atoms": "Si2–F3", "group": "F", "length_ang": 1.614, "bond_order": 0.63, "charge": -0.59, "hydrogen_bonds_accepted": 0, "angle_from_the_leaving_atom": 109}, {"atoms": "Si2–F4", "group": "F", "length_ang": 1.6, "bond_order": 0.65, "charge": -0.57, "hydrogen_bonds_accepted": 0, "angle_from_the_leaving_atom": 117}, {"atoms": "Si2–F6", "group": "F", "length_ang": 2.765, "bond_order": 0.07, "charge": -0.62, "hydrogen_bonds_accepted": 2, "angle_from_the_leaving_atom": 80}], "other_changing_bonds": [{"atoms": "F6–H13", "length_ang": 1.154, "bond_order": 0.4}, {"atoms": "F7–H13", "length_ang": 1.132, "bond_order": 0.42}]}, {"point": "intermediate 1", "what": "an adduct", "molecules": "SiCH₃F₄⁻ + HF + 2 H₂O", "free_energy_at_25_C_kJ_per_mol": {"ωB97M-V": 15.7, "PBE0-D3(BJ)": 20.3, "r²SCAN-D4": 14.6, "LC-ωPBE-D3(BJ)": 21.7, "CCSD(T)": 18.9, "ωB97M-V in C-PCM": 13.1}, "energy_without_thermal_terms_by_ωB97M-V_kJ_per_mol": -53.2, "centre": "Si2", "centre's_charge": 1.96, "centre's_neighbours": [{"atoms": "Si2–C5", "group": "CH₃, which leaves", "length_ang": 1.86, "bond_order": 0.78, "charge": -0.95}, {"atoms": "Si2–F1", "group": "F", "length_ang": 1.749, "bond_order": 0.46, "charge": -0.63, "hydrogen_bonds_accepted": 1, "angle_from_the_leaving_atom": 92}, {"atoms": "Si2–F3", "group": "F", "length_ang": 1.663, "bond_order": 0.57, "charge": -0.59, "hydrogen_bonds_accepted": 1, "angle_from_the_leaving_atom": 120}, {"atoms": "Si2–F4", "group": "F", "length_ang": 1.705, "bond_order": 0.51, "charge": -0.66, "hydrogen_bonds_accepted": 0, "angle_from_the_leaving_atom": 96}, {"atoms": "Si2–F6", "group": "F", "length_ang": 1.646, "bond_order": 0.6, "charge": -0.6, "hydrogen_bonds_accepted": 0, "angle_from_the_leaving_atom": 122}]}, {"point": "saddle 2", "what": "Between the two ends of its descents, Si2–F6 forms and H17 moves from F6 to O8.", "unstable_mode_per_cm": "239i", "that_mode_mostly_changes": ["F6–H17", "O8–H17", "Si2–F6"], "free_energy_at_25_C_kJ_per_mol": {"ωB97M-V": 46.8, "PBE0-D3(BJ)": 58.6, "r²SCAN-D4": 39.9, "LC-ωPBE-D3(BJ)": 56.7, "CCSD(T)": 60.3, "ωB97M-V in C-PCM": 51.4}, "energy_without_thermal_terms_by_ωB97M-V_kJ_per_mol": -27.1, "note": "By ωB97M-V, with the thermal terms, it lies under a neighbouring minimum, and so is no barrier from that side.", "centre": "Si2", "centre's_charge": 1.91, "centre's_neighbours": [{"atoms": "Si2–C5", "group": "CH₃, which leaves", "length_ang": 1.89, "bond_order": 0.72, "charge": -0.94}, {"atoms": "Si2–F1", "group": "F", "length_ang": 1.738, "bond_order": 0.47, "charge": -0.62, "hydrogen_bonds_accepted": 1, "angle_from_the_leaving_atom": 98}, {"atoms": "Si2–F3", "group": "F", "length_ang": 1.7, "bond_order": 0.51, "charge": -0.65, "hydrogen_bonds_accepted": 0, "angle_from_the_leaving_atom": 98}, {"atoms": "Si2–F4", "group": "F", "length_ang": 1.701, "bond_order": 0.51, "charge": -0.65, "hydrogen_bonds_accepted": 0, "angle_from_the_leaving_atom": 98}, {"atoms": "Si2–F6", "group": "F", "length_ang": 2.083, "bond_order": 0.27, "charge": -0.55, "hydrogen_bonds_accepted": 1, "angle_from_the_leaving_atom": 179}, {"atoms": "Si2–F7", "group": "F", "length_ang": 1.697, "bond_order": 0.52, "charge": -0.65, "hydrogen_bonds_accepted": 0, "angle_from_the_leaving_atom": 99}], "other_changing_bonds": [{"atoms": "F6–H17", "length_ang": 1.17, "bond_order": 0.38}, {"atoms": "O8–H17", "length_ang": 1.181, "bond_order": 0.44}]}, {"point": "intermediate 2", "what": "an adduct", "molecules": "SiCH₃F₅²⁻ + H₃O⁺ + H₂O", "free_energy_at_25_C_kJ_per_mol": {"ωB97M-V": 48.2, "PBE0-D3(BJ)": 60.6, "r²SCAN-D4": 41.9, "LC-ωPBE-D3(BJ)": 58.1, "CCSD(T)": 61.9, "ωB97M-V in C-PCM": 57.7}, "energy_without_thermal_terms_by_ωB97M-V_kJ_per_mol": -31.0, "centre": "Si2", "centre's_charge": 1.9, "centre's_neighbours": [{"atoms": "Si2–C5", "group": "CH₃, which leaves", "length_ang": 1.91, "bond_order": 0.7, "charge": -0.93}, {"atoms": "Si2–F1", "group": "F", "length_ang": 1.78, "bond_order": 0.43, "charge": -0.63, "hydrogen_bonds_accepted": 1, "angle_from_the_leaving_atom": 92}, {"atoms": "Si2–F3", "group": "F", "length_ang": 1.717, "bond_order": 0.49, "charge": -0.67, "hydrogen_bonds_accepted": 0, "angle_from_the_leaving_atom": 94}, {"atoms": "Si2–F4", "group": "F", "length_ang": 1.837, "bond_order": 0.39, "charge": -0.6, "hydrogen_bonds_accepted": 1, "angle_from_the_leaving_atom": 92}, {"atoms": "Si2–F6", "group": "F", "length_ang": 1.72, "bond_order": 0.51, "charge": -0.65, "hydrogen_bonds_accepted": 0, "angle_from_the_leaving_atom": 176}, {"atoms": "Si2–F7", "group": "F", "length_ang": 1.722, "bond_order": 0.49, "charge": -0.67, "hydrogen_bonds_accepted": 0, "angle_from_the_leaving_atom": 93}]}, {"point": "saddle 3", "what": "Between the two ends of its descents, Si2–C5 breaks and H14 moves from O8 to C5.", "unstable_mode_per_cm": "1275i", "that_mode_mostly_changes": ["O8–H14", "C5–H14"], "free_energy_at_25_C_kJ_per_mol": {"ωB97M-V": 124.7, "PBE0-D3(BJ)": 132.5, "r²SCAN-D4": 108.1, "LC-ωPBE-D3(BJ)": 136.3, "CCSD(T)": 138.8, "ωB97M-V in C-PCM": 128.6}, "energy_without_thermal_terms_by_ωB97M-V_kJ_per_mol": 51.0, "centre": "Si2", "centre's_charge": 1.97, "centre's_neighbours": [{"atoms": "Si2–C5", "group": "CH₃, which leaves", "length_ang": 2.191, "bond_order": 0.4, "charge": -0.95}, {"atoms": "Si2–F1", "group": "F", "length_ang": 1.718, "bond_order": 0.48, "charge": -0.62, "hydrogen_bonds_accepted": 1, "angle_from_the_leaving_atom": 91}, {"atoms": "Si2–F3", "group": "F", "length_ang": 1.695, "bond_order": 0.53, "charge": -0.65, "hydrogen_bonds_accepted": 0, "angle_from_the_leaving_atom": 176}, {"atoms": "Si2–F4", "group": "F", "length_ang": 1.693, "bond_order": 0.51, "charge": -0.65, "hydrogen_bonds_accepted": 0, "angle_from_the_leaving_atom": 86}, {"atoms": "Si2–F6", "group": "F", "length_ang": 1.701, "bond_order": 0.51, "charge": -0.65, "hydrogen_bonds_accepted": 0, "angle_from_the_leaving_atom": 87}, {"atoms": "Si2–F7", "group": "F", "length_ang": 1.716, "bond_order": 0.49, "charge": -0.64, "hydrogen_bonds_accepted": 0, "angle_from_the_leaving_atom": 93}], "other_changing_bonds": [{"atoms": "C5–H14", "length_ang": 1.394, "bond_order": 0.37}, {"atoms": "O8–H14", "length_ang": 1.224, "bond_order": 0.42}]}, {"point": "the products' complex", "molecules": "SiH₂OF₅⁻ + CH₄ + H₂O", "free_energy_at_25_C_kJ_per_mol": {"ωB97M-V": -112.6, "PBE0-D3(BJ)": -91.6, "r²SCAN-D4": -113.9, "LC-ωPBE-D3(BJ)": -100.4, "CCSD(T)": -110.8, "ωB97M-V in C-PCM": -110.6}, "energy_without_thermal_terms_by_ωB97M-V_kJ_per_mol": -184.8, "centre": "Si2", "centre's_charge": 2.02, "centre's_neighbours": [{"atoms": "Si2–C5", "group": "CH₄, which leaves", "length_ang": 4.619, "bond_order": 0, "charge": -0.67}, {"atoms": "Si2–F1", "group": "F", "length_ang": 1.688, "bond_order": 0.51, "charge": -0.65, "hydrogen_bonds_accepted": 0}, {"atoms": "Si2–F3", "group": "F", "length_ang": 1.691, "bond_order": 0.51, "charge": -0.66, "hydrogen_bonds_accepted": 0}, {"atoms": "Si2–F4", "group": "F", "length_ang": 1.693, "bond_order": 0.51, "charge": -0.65, "hydrogen_bonds_accepted": 0}, {"atoms": "Si2–F6", "group": "F", "length_ang": 1.694, "bond_order": 0.51, "charge": -0.66, "hydrogen_bonds_accepted": 0}, {"atoms": "Si2–F7", "group": "F", "length_ang": 1.678, "bond_order": 0.54, "charge": -0.64, "hydrogen_bonds_accepted": 0}, {"atoms": "Si2–O8", "group": "OH₂", "length_ang": 1.933, "bond_order": 0.37, "charge": -0.69, "hydrogen_bonds_accepted": 0}], "imaginary_modes_counted_as_real_per_cm": ["45i"]}], "barrier": {"at_25_C_kJ_per_mol": {"ωB97M-V": 124.7, "PBE0-D3(BJ)": 132.5, "r²SCAN-D4": 108.1, "LC-ωPBE-D3(BJ)": 136.3, "CCSD(T)": 138.8, "ωB97M-V in C-PCM": 128.6}, "range_over_the_methods_kJ_per_mol": 30.7, "that_range_as_percent_of_ωB97M-V's_barrier": 25, "by_ωB97M-V_it_runs": "from the separate reactants to saddle 3", "its_parts_by_ωB97M-V_kJ_per_mol": {"energy_in_a_vacuum": 72.9, "the_continuum": -21.8, "zero_point_energy": 8.3, "thermal_enthalpy": -6.3, "minus_T_times_entropy": 71.7}, "the_same_rise_by_the_structures'_B3LYP-D4_kJ_per_mol": 151.9}, "rates": [{"celsius": 25, "barrier_by_ωB97M-V_kJ_per_mol": 124.7, "log10_of_the_rate_per_second_with_1_mol_per_L_of_etchant": {"ωB97M-V": -9.0, "PBE0-D3(BJ)": -10.4, "r²SCAN-D4": -6.1, "LC-ωPBE-D3(BJ)": -11.1, "CCSD(T)": -11.5, "ωB97M-V in C-PCM": -9.7}, "log10_of_the_dilute_rate_constant_from_the_separate_reactants_by_ωB97M-V_L_per_mol_s": -9.0}, {"celsius": 80, "barrier_by_ωB97M-V_kJ_per_mol": 137.2, "log10_of_the_rate_per_second_with_1_mol_per_L_of_etchant": {"ωB97M-V": -7.4, "PBE0-D3(BJ)": -8.6, "r²SCAN-D4": -5.0, "LC-ωPBE-D3(BJ)": -9.1, "CCSD(T)": -9.5, "ωB97M-V in C-PCM": -8.0}}], "net_reaction": {"about": "That bond's reaction with the neutral reagent, between separate molecules in the continuum with no explicit water, each at 1 mol/L but for water, which is pure. Against eight measured equilibria, ωB97M-V's net reactions are 28 kJ/mol (109%) too favourable for the four in which HF replaces a borate's OH, and 6 (47%) off on average for the rest. Against the NBS tables (Wagman et al., J. Phys. Chem. Ref. Data 11, Suppl. 2, 1982), ωB97M-V in SMD hydrates a lone HF 14 kJ/mol (43%) too weakly, and a water 4 kJ/mol (16%) too strongly, which by itself makes the side with HF too high.", "smiles": "C[Si](F)(F)F + F >> C + F[Si](F)(F)F", "free_energy_at_25_C_kJ_per_mol": {"ωB97M-V": -93.1, "PBE0-D3(BJ)": -87.0, "r²SCAN-D4": -101.4, "LC-ωPBE-D3(BJ)": -85.7, "CCSD(T)": -99.3, "ωB97M-V in C-PCM": -100.1}, "energy_without_thermal_terms_by_ωB97M-V_kJ_per_mol": -92.0}, "other_saddles_or_held_points": {"about": "These are the structures' own B3LYP-D4 energies, with no thermal terms, above the reactants' complex. None is on the paths above.", "list": [{"between": ["the reactants' complex", "an adduct"], "is_a_saddle": true, "energy_kJ_per_mol": 45.1, "changing_bonds_ang": ["Si–F 2.62", "Si–O 2.02"]}, {"between": ["the products' complex", "intermediate 1"], "is_a_saddle": true, "energy_kJ_per_mol": 108.9, "changing_bonds_ang": ["Si–C 2.14", "Si–F 1.73", "C–H 1.41", "O–H 1.21"]}, {"between": ["the products' complex", "an adduct"], "is_a_saddle": true, "energy_kJ_per_mol": 115.8, "changing_bonds_ang": ["Si–C 2.22", "C–H 1.36", "F–H 1.19", "F–H 1.58"]}]}, "starts_in_the_search": 9159, "series": ["Si–CH₃, with OH or F on the centre, in which what changes is the number of F groups on the centre", "SiF₃ bound to an organic group, in which what changes is the group that leaves", "SiF₃ bound to a bridging C, in which what changes is the group that leaves", "SiF₃–CH₃ with each etchant"], "structures_ang": {"the separate cluster": ["C -0.373 -0.771 -0.523", "Si 0.302 0.623 0.422", "F 0.434 0.323 1.987", "F 1.766 1.061 -0.048", "F -0.587 1.948 0.321", "H 0.281 -1.651 -0.417", "H -0.444 -0.506 -1.590", "H -1.378 -1.027 -0.152"], "the reactants' complex": ["F -0.648 1.459 -1.681", "Si -0.572 -0.135 -1.776", "F 0.797 -0.580 -1.084", "F -0.314 -0.409 -3.338", "C -2.052 -1.016 -1.200", "F -0.718 0.673 1.221", "F 0.081 -1.255 2.163", "O 2.693 -0.376 1.857", "O 1.533 2.058 0.923", "H -1.918 -2.099 -1.349", "H -2.927 -0.686 -1.784", "H -2.229 -0.814 -0.135", "H -0.325 -0.330 1.707", "H 2.442 0.506 1.508", "H 1.825 -0.803 2.010", "H 1.674 2.205 -0.024", "H 0.657 1.601 0.982"], "saddle 1": ["F -2.220 -1.547 -0.984", "Si -2.080 -0.876 0.461", "F -3.036 -1.811 1.364", "F -2.888 0.505 0.459", "C -0.413 -0.856 1.197", "F -0.797 0.819 -1.308", "F 0.386 2.364 -0.112", "O 1.460 -0.576 -2.020", "O 2.731 1.048 -0.037", "H -0.318 0.004 1.878", "H -0.262 -1.780 1.777", "H 0.364 -0.782 0.426", "H -0.220 1.613 -0.702", "H 2.030 -0.121 -1.365", "H 0.585 -0.162 -1.860", "H 2.779 0.581 0.811", "H 1.900 1.577 0.015"], "intermediate 1": ["F -0.939 -0.947 -1.015", "Si -0.844 0.737 -1.480", "F -1.653 1.078 -0.068", "F -0.989 2.383 -1.900", "C 1.015 0.697 -1.509", "F -1.751 0.345 -2.796", "F 2.602 -1.924 1.113", "O 0.182 -1.766 1.293", "O -0.662 0.528 2.518", "H 1.458 1.610 -1.929", "H 1.374 -0.175 -2.078", "H 1.384 0.576 -0.476", "H -1.371 0.409 3.169", "H -0.209 -1.558 0.414", "H 1.597 -1.843 1.183", "H -1.112 0.840 1.710", "H -0.081 -0.991 1.851"], "saddle 2": ["F 1.168 -0.149 -0.332", "Si 0.115 1.218 -0.120", "F -1.153 2.343 -0.235", "F -0.843 0.246 0.897", "C 1.111 2.090 1.229", "F -0.987 0.237 -1.592", "F 0.846 1.915 -1.484", "O -1.536 -2.027 -1.286", "O 0.537 -2.690 0.122", "H 1.882 1.432 1.663", "H 1.624 2.987 0.843", "H 0.457 2.417 2.054", "H 0.358 -2.867 1.059", "H -2.364 -2.110 -0.784", "H 0.860 -1.757 0.088", "H -0.795 -2.402 -0.698", "H -1.281 -0.882 -1.423"], "intermediate 2": ["F -1.004 -0.041 0.766", "Si -0.791 0.064 -0.998", "F -2.362 0.736 -1.165", "F 0.940 -0.494 -0.737", "C -1.386 -1.732 -1.255", "F -0.171 1.642 -0.709", "F -0.427 0.286 -2.667", "O 2.407 0.627 0.880", "O 0.559 1.218 2.429", "H -0.551 -2.438 -1.399", "H -1.980 -2.097 -0.401", "H -2.028 -1.803 -2.149", "H 0.588 0.735 3.271", "H 1.830 0.177 0.143", "H -0.135 0.766 1.875", "H 1.698 0.929 1.618", "H 2.813 1.427 0.500"], "saddle 3": ["F -1.249 0.055 0.738", "Si -0.572 1.458 0.012", "F -1.305 2.453 1.171", "F 0.144 2.779 -0.768", "C 0.317 0.247 -1.583", "F -1.952 1.573 -0.976", "F 0.809 1.319 1.020", "O 1.465 -1.082 0.312", "O -0.523 -2.488 1.294", "H -0.290 0.917 -2.201", "H -0.020 -0.762 -1.884", "H 1.351 0.404 -1.933", "H -0.463 -2.696 2.240", "H 0.815 -0.359 -0.431", "H 1.685 -0.447 1.021", "H -1.022 -1.645 1.243", "H 0.809 -1.729 0.724"], "the products' complex": ["F -0.553 -2.619 0.931", "Si -1.566 -1.496 0.183", "F -1.861 -2.592 -1.070", "F -2.384 -0.297 -0.690", "C 0.652 2.498 -0.498", "F -1.156 -0.349 1.359", "F -2.932 -1.981 1.029", "O 0.011 -0.952 -0.793", "O 2.169 -0.505 0.647", "H 0.617 2.162 0.548", "H -0.263 2.172 -1.014", "H 1.528 2.057 -0.994", "H 2.095 0.368 1.064", "H 2.231 -1.129 1.389", "H -0.135 -0.156 -1.330", "H 0.721 3.595 -0.532", "H 0.827 -0.776 -0.229"]}, "run_times": ["search by a learned potential (OrbMol-v2) plus a model of solvation, 2 runs (9 to 17 atoms): 158 to 849 s each on 16 vCPUs (AMD EPYC).", "convergence of saddles, with the descents to their ends, by B3LYP-D4 in C-PCM water, in PySCF, 6 runs (17 atoms): 264 to 556 s each on 8 vCPUs (AMD EPYC, Intel Xeon).", "relaxation of the lowest candidates by B3LYP-D4 in C-PCM water, in PySCF, 4 runs (17 atoms): 193 to 311 s each on 8 vCPUs (AMD EPYC, Intel Xeon).", "vibrations by B3LYP-D4 in C-PCM water, in PySCF, 7 runs (17 atoms): 165 to 274 s each on 16 vCPUs (AMD EPYC, Intel Xeon).", "def2-TZVPD single points in PySCF, in four functionals in SMD water, and in ωB97M-V also in C-PCM and a vacuum, 14 runs (2 to 17 atoms): 11 to 572 s each on 4 vCPUs (AMD EPYC, Intel Xeon).", "search by a learned potential (OrbMol-v2) plus a model of solvation, 4 runs (2 to 8 atoms): 11 to 22 s each on 4 vCPUs (AMD EPYC, Intel Xeon).", "relaxation of the lowest candidates by B3LYP-D4 in C-PCM water, in PySCF, 5 runs (2 to 9 atoms): 12 to 82 s each on 4 vCPUs (AMD EPYC, Intel Xeon).", "vibrations by B3LYP-D4 in C-PCM water, in PySCF, 5 runs (2 to 9 atoms): 7 to 95 s each on 4 vCPUs (AMD EPYC)."]}